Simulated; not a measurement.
{"formula": "BaSi(PO4)2", "space_group": "R-3m", "property": "Bader charges", "method": {"name": "r²SCAN, with Bader's analysis of the density", "program": "our DFT code", "known_error": "In our tests on over 100 crystals, our DFT code's and VASP's mean charges of an element differed by 0.01 e in the median, and by about 0.3 e at most, in perchlorates, where our DFT code's match a calculation with all the electrons."}, "notes": ["Sites are numbered by element in the order of the structure's list, and are given only where an element's atoms differ by 0.05 e or more.", "A Bader charge is not an oxidation state: in a salt it's usually smaller, and in an alloy it also counts how the atoms share the space.", "Our own script averages the atoms' charges, and gives any maximum of the density on a bond between two like atoms of a non-metal or metalloid to those atoms.", "The remaining notes are on the crystal's structure and ground state.", "The gap in r²SCAN is typically 20 to 30% too narrow, by our tests."], "caution": "The crystal's structure or ground state is in some doubt; see the notes after the results.", "structure": {"cell": {"a": 4.927, "c": 22.18}, "sites": [["Ba", "3a", 0, 0, 0], ["Si", "3b", 0, 0, 0.5], ["P", "6c", 0, 0, 0.2356], ["O", "6c", 0, 0, 0.3041], ["O", "18h", 0.1639, 0.8361, 0.4526]], "relaxed_in": "r²SCAN", "starting_structure": "a calculated one from the Alexandria database"}, "values": {"mean_charges_e": {"Ba": 1.74, "Si": 3.41, "P": 3.93, "O": -1.63}, "charges_of_unlike_sites_e": {"O1": -1.58, "O2": -1.64}, "mean_basin_volumes_Å3": {"Ba": 27.3, "Si": 2.4, "P": 2.6, "O": 15.0}}, "ground_state": {"method": "r²SCAN", "program": "our DFT code", "energy_above_hull_meV_per_atom": 106, "magnetic_order": "none"}, "notes_on_the_results": {"notes": ["The remaining notes are on the crystal's structure and ground state.", "The crystal lies 106 meV per atom above another structure of this formula, one from OQMD in space group C2/m."]}, "run_times": {"this_property": ["Our DFT code, r²SCAN single point with Bader charges (12 atoms, 256 k-points): 32 s on 4 vCPUs (Intel Xeon)."]}}